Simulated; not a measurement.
{"title": "HCl splitting its H–Cl bond, from starts over Ti and N, on bare TiN(100)", "sort": "an etchant's dissociation", "process": "chemical etching, by neutral molecules or atoms in a vacuum, with no ions, light or solvent", "equation": "the surface + HCl(g) → Cl (on 1 Ti) + H (on 1 N)", "notation": "A star marks an atom that is bound to the rest of the solid, a dot a dangling bond, and (g) one molecule or atom in the gas.", "surface": "bare TiN(100).", "molecules": ["HCl, hydrogen chloride"], "series": [{"series": "A molecule parts over two of the surface's atoms (the proton's relay: none; the surface: bare TiN(100); the atoms to which its halves are drawn: Ti and N)", "what_changes": "the etchant", "here": "HCl"}, {"series": "A molecule parts over two of the surface's atoms (the etchant: HCl; the proton's relay: none; the atoms to which its halves are drawn: a cation and N)", "what_changes": "the surface and its site", "here": "bare TiN(100); Ti and N"}], "method": {"slab": "The slab was cut from the bulk crystal, with 4 atomic layers. The lowest 2 are held at the bulk's places. For this record DFT relaxed all but the 52 held atoms of the slab's 104 (Ti₅₂N₅₂), in a periodic cell of 10.77 by 10.77 Å at 90° (1.16 nm²) that is 22.5 Å high.", "dft": "Plane-wave PAW DFT, with a cutoff of 510 eV (around which the plane waves fade out), a 3×3 mesh of k-points centred on Γ, Gaussian smearing of 0.2 eV and a dipole correction. Each gas is one molecule in a box, at the same cutoff. Structures were converged on r²SCAN+rVV10's own forces, to 0.03 eV/Å unless a doubt says otherwise, by our optimiser, in which a learned potential only chooses the next point. Each energy is then a single point with a search for lower electronic states, magnetic ones included. The values in rev-vdW-DF2 and RPBE are such single points on r²SCAN+rVV10's structures, and not those methods' own minima or saddles. RPBE has no dispersion term, so can put a state that dispersion binds, as it does a large adsorbed molecule, far too high.", "search": "Paths were searched with the potential PET-MAD (PET-MAD-S 1.6, learned from r²SCAN without spin), with D3(BJ) added. From 4 choices of reacting atoms it relaxed 80 poses with the bonds half made, tried to climb from 3 of them to saddles, and drove the bonds from 10 other starts, and found 10 paths, repeats included. One of the lowest paths was then tried in DFT. A lower path, or another reaction altogether, may exist. Any barrier between the gas and the path's start wasn't searched for in DFT. Beside those counts, a second search from 23 new starts, with another learned potential, offered DFT no further path.", "zero_point_terms": "They are harmonic, from the vibrations of 12 atoms at and around the reacting bonds, with all the others held."}, "known_errors": ["This sort of step hasn't been checked against measurements. Where 17 saddles from the same search were set against experiments, mostly for small molecules on silicon and metals, r²SCAN+rVV10's energy from the gas was off by 0.38 eV on average (70% of their mean size), and too low in 16. In a related check of 14 measured bonds of H, O, Cl and I atoms to metals, r²SCAN+rVV10 overbound by a mean 12% (28% in the four with a halogen), where RPBE erred by 5%.", "In a random 44 steps with a whole barrier, a harder search from another seed moved that by a mean 0.04 eV (3%), and lowered no highest saddle by over 0.05 eV, but in two it found only a barrier 0.3 or 0.5 eV (5 or 48%) higher. Of eight with a partial or stray path, it lowered one by 1.05 eV (75% of those barriers' mean). Of 11 with no barrier, it gave a saddle in one. ", "Energies are electronic ones, extrapolated to no smearing, with no zero-point, thermal or entropy terms and no spin–orbit coupling. They hold for this slab and coverage, and the slab's size wasn't varied for this case.", "In tests on other adsorbates, a slab of six layers bound them less strongly than this one, by a mean 0.09 eV in r²SCAN+rVV10 (1 to 11%)."], "doubts": ["Some of these results are doubtful; see the notes after them."], "reacting_bonds": {"mechanism_searched": "The molecule's Cl is drawn towards Ti, but may end elsewhere. Its H is drawn towards N, but may end elsewhere.", "site_and_mechanism": "over two bonded atoms", "bonds_to_break": ["Cl105–H106"], "pairs_that_the_search_drew_together": ["Ti79–Cl105", "N102–H106"]}, "outcome": "No barrier was found along this path. DFT followed it downhill to the reacted state. It starts 0.23 eV below the reactants apart, with the gas's nearest atom 2.7 Å from one of the surface's.", "values": [{"quantity": "barrier from the path's start to its end", "definition": "No saddle was found, in r²SCAN+rVV10. The other methods didn't test that.", "eV": {"r²SCAN+rVV10": 0.0}}, {"quantity": "reaction energy", "definition": "The energy of the path's end less that of the reactants apart. It's negative where the step releases energy. The product is the minimum in which this path ends, and may not be the lowest.", "eV": {"r²SCAN+rVV10": -1.43, "rev-vdW-DF2": -1.2, "RPBE": -0.77}, "agreement": "The slab's 2 methods with dispersion agree on the sign, and span 0.23 eV, or 16% of r²SCAN+rVV10's value. RPBE, without dispersion, has the same sign as r²SCAN+rVV10.", "zero_point_term_to_add_eV": {"r²SCAN+rVV10": 0.12}}], "notes": ["RPBE's values are less sure, since the program warned of the path's end (density in vacuum)."], "states": {"about": "All of these are r²SCAN+rVV10's, unless a key names another method. An atom's number is its place in the cell, and a bonded neighbour is any atom within about 1.3 times the sum of the covalent radii, which at a saddle can be a mere contact. Energies count from the surface before the step, with any arriving gas far away. Stiff vibrations are the harmonic ones above 1300 cm⁻¹, of the atoms around the reacting bonds alone. Where a molecule has no bound empty level, its LUMO is a state of its box. A d band's centre is taken from 10 eV below the Fermi level to 5 eV above. The dipole is the whole cell's, and is positive where its positive end is on top.", "in_order": [{"state": "the surface before the step", "is": "a minimum", "bonded_neighbours_Å": {"Ti79": "N66 2.00, N104 2.12, N101 2.12, N92 2.12, N102 2.12", "N102": "Ti80 2.12, Ti89 2.12, Ti81 2.12, Ti79 2.12, Ti54 2.16"}, "bader_charges_e": {"Ti79": 1.84, "N102": -1.78}, "work_function_eV": 2.79, "d_band_centres_from_the_fermi_level_eV": {"Ti79": 0.6}, "dipole_e_Å": -0.14}, {"state": "the arriving gas", "is": "a molecule of HCl", "lengths_Å": {"Cl105–H106": 1.28}, "stiff_vibrations_per_cm": [2972], "bonded_neighbours_Å": {"Cl105": "H106 1.28", "H106": "Cl105 1.28"}, "bader_charges_e": {"Cl105": -0.29, "H106": 0.29}, "homo_lumo_gap_eV": {"r²SCAN+rVV10": 7.77}}, {"state": "the path's start", "is": "no minimum, but the point from which DFT's free relaxation began, as the potential's search placed it", "energy_eV": -0.23, "lengths_Å": {"Cl105–H106": 1.29, "Ti79–Cl105": 4.11, "N102–H106": 2.74}}, {"state": "the path's end", "is": "a minimum", "energy_eV": -1.43, "lengths_Å": {"Cl105–H106": 2.28, "Ti79–Cl105": 2.42, "N102–H106": 1.03}, "stiff_vibrations_per_cm": [3195], "bonded_neighbours_Å": {"Ti79": "N104 2.00, N101 2.13, N66 2.13, N92 2.14, N102 2.30, Cl105 2.42", "N102": "H106 1.03, Ti81 2.17, Ti89 2.22, Ti80 2.22, Ti54 2.26, Ti79 2.30", "Cl105": "Ti79 2.42", "H106": "N102 1.03"}, "bader_charges_e": {"Ti79": 1.92, "N102": -1.72, "Cl105": -0.74, "H106": 0.4, "sum over the atoms from the gas": -0.34}, "work_function_eV": 3.62, "dipole_e_Å": -0.69}]}, "structures": {"about": "Positions in Å of the reacting groups and the atoms that hold them, with the vacuum along +z. The minima and saddles are r²SCAN+rVV10's. The slab is periodic in its plane, so two bonded atoms may be printed a cell apart.", "the path's start": "Ti54 8.70 10.35 10.24; N66 9.11 8.28 10.24; Ti79 9.11 8.28 12.24; Ti80 10.77 10.77 12.24; Ti81 8.28 12.43 12.24; Ti89 6.62 9.94 12.24; N92 11.19 8.70 12.39; N101 7.04 7.87 12.39; N102 8.70 10.36 12.43; N104 9.53 6.21 12.39; Cl105 9.07 9.38 16.20; H106 8.81 10.08 15.15", "the path's end": "Ti54 8.70 10.34 10.23; N66 9.11 8.29 10.28; Ti79 9.13 8.15 12.40; Ti80 10.86 10.78 12.24; Ti81 8.27 12.53 12.23; Ti89 6.53 9.93 12.23; N92 11.20 8.70 12.34; N101 7.02 7.87 12.34; N102 8.69 10.41 12.49; N104 9.53 6.19 12.38; Cl105 9.10 8.36 14.81; H106 8.73 10.19 13.50"}, "notes_on_the_results": {"doubts": ["The program warned of the electronic state or energy of the path's start (density in vacuum)."]}, "run_times": ["search for the step's paths with the learned potential PET-MAD and D3(BJ) (106 atoms): 427 s on 16 vCPUs (AMD EPYC).", "starts for a second search with the learned potential PET-MAD and D3(BJ) (106 atoms): 143 s on 8 vCPUs (AMD EPYC).", "searches for saddles and their ends with a learned potential, and not DFT (106 atoms): 9 s on one shared H100.", "r²SCAN+rVV10 relaxation, with the learned potential PET-MAD choosing the steps (104 atoms): 102 s on 16 vCPUs (AMD EPYC).", "r²SCAN+rVV10 single point, with a search for lower electronic states, 3 runs (104 to 106 atoms): 655 to 1,114 s each on 16 vCPUs (AMD EPYC, Intel Xeon).", "r²SCAN+rVV10 relaxation of a molecule in the DFT code, with the learned potential PET-MAD choosing the steps (2 atoms): 11 s on 8 vCPUs (AMD EPYC).", "r²SCAN+rVV10 single point of a molecule in the DFT code, with a search for lower electronic states (2 atoms): 14 s on 8 vCPUs (AMD EPYC).", "r²SCAN+rVV10 search for saddles and their ends in the DFT code, with the learned potential PET-MAD choosing the steps (106 atoms): 540 s on 16 vCPUs (Intel Xeon).", "rev-vdW-DF2 single point of a molecule in the DFT code, with a search for lower electronic states (2 atoms): 8 s on 8 vCPUs (AMD EPYC).", "RPBE single point of a molecule in the DFT code, with a search for lower electronic states (2 atoms): 5 s on 8 vCPUs (AMD EPYC).", "rev-vdW-DF2 single point, with a search for lower electronic states, 2 runs (104 to 106 atoms): 280 to 716 s each on 16 vCPUs (AMD EPYC, Intel Xeon).", "RPBE single point, with a search for lower electronic states, 2 runs (104 to 106 atoms): 257 to 867 s each on 16 vCPUs (AMD EPYC).", "r²SCAN+rVV10 force constants by finite differences in the DFT code, 2 runs (104 to 106 atoms): 1,469 to 2,624 s each on 16 vCPUs (AMD EPYC, Intel Xeon).", "r²SCAN+rVV10 force constants by finite differences in the DFT code (2 atoms): 21 s on 8 vCPUs (AMD EPYC)."]}